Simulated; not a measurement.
{"formula": "LaCoGeSi", "space_group": "P2_1/m", "property": "band gap", "method": {"name": "HSE06, without phonons or spin–orbit coupling", "program": "dft", "known_error": "In our tests HSE06 closed several narrow gaps, of up to 0.3 eV, and an optical one of 0.75 eV. A zero can also be false where the real crystal has a lower symmetry."}, "notes": ["The remaining notes are on the crystal's structure and ground state.", "r²SCAN puts the magnetic metals Cr, Fe and Co too low in energy beside many of their compounds, so one that has been made can seem unstable, most of all where that element is among its competing phases.", "r²SCAN can give a metal moments that are too large, or that the real one lacks, and can choose the wrong order."], "caution": "Some of these results are doubtful; see the notes after them.", "structure": {"cell": {"a": 4.358, "b": 4.157, "c": 8.414, "beta": 103.87}, "sites": [["La", "2e", 0.117, 0.25, 0.2116], ["Co", "2e", 0.3718, 0.25, 0.6071], ["Ge", "2e", 0.4378, 0.25, 0.9009], ["Si", "2e", 0.8173, 0.25, 0.5021]], "relaxed_in": "r²SCAN", "starting_structure": "a guess, made by putting other elements into another crystal's structure, and relaxing or resizing it with learned potentials"}, "values": {"band_gap_eV": 0.0, "sizes_of_the_largest_moments_within_atomic_spheres_μB": {"Co": 1.4}}, "ground_state": {"method": "r²SCAN", "program": "dft", "energy_above_hull_meV_per_atom": 5, "band_gap_eV": 0.0, "magnetic_order": "ferromagnetic"}, "notes_on_the_results": {"notes": ["Neither spin has a gap at the Fermi level in HSE06.", "HSE06's run for the gap ends with other moments than the ground state's: the net moment per formula unit goes from 0.77 to 1.25 μB."]}, "run_times": {"this_property": ["HSE06 single point with band energies (8 atoms, 96 k-points, bands at 11 k-points, spin-polarised): 7.0 min on 16 vCPUs (AMD EPYC).", "HSE06 single point (8 atoms, 96 k-points, spin-polarised): 2.7 min on 16 vCPUs (AMD EPYC).", "Together these used 2.6 vCPU-hours."]}}